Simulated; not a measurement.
{"formula": "EuS", "space_group": "Fm-3m", "property": "relaxed structure and ground state", "method": {"name": "optB88-vdW", "program": "VASP 6.6.1", "in_general": "The crystal is relaxed with density functional theory in VASP, a plane-wave PAW code, using optB88-vdW, a nonlocal van der Waals functional, with spin. DFT starts from a learned potential's guess (PET-MAD or PET-OMat) where that lies near the starting structure, and from the starting structure too where the guess goes far. A few collinear magnetic orders are tried wherever a moment survives, and the relaxation keeps the starting symmetry unless such an order lowers it. All this is at 0 K, for perfectly ordered crystals, without zero-point energy, spin–orbit coupling or a Hubbard U. VASP gives the energies, forces and stresses, and our own optimiser moves the atoms and the cell, with the stress corrected for the finite cutoff.", "caveats": ["The ground state's runs didn't search the filling of the open d or f shell, so a state of lower energy, perhaps with a gap, may have been missed."]}, "caution": "Some of these results are doubtful; see the notes after them.", "values": {"volume_Å3_per_atom": 24.78, "density_g_per_cm3": 6.17, "formation_energy_eV_per_atom": -2.348, "band_gap_eV": 0.0, "magnetic_order": "ferromagnetic", "net_spin_moment_μB_per_formula_unit": 6.96, "largest_atomic_spin_moment_μB": 6.71}, "structure": {"cell": {"a": 5.831}, "sites": [["Eu", "4a", 0, 0, 0], ["S", "4b", 0.5, 0.5, 0.5]], "relaxed_in": "optB88-vdW", "starting_structure": "a measured one from the Crystallography Open Database", "before_relaxation": {"space_group": "Fm-3m", "cell": {"a": 5.969}, "sites": [["Eu", "4a", 0, 0, 0], ["S", "4b", 0.5, 0.5, 0.5]]}}, "measured": ["Measured at an unlisted temperature: a = 5.969 Å (Nowacki, Zeitschrift für Kristallographie, 1938; COD 8104348). Cells that old were often given in kX units, and so may be 0.2% too short. The relaxed volume is 6.8% smaller."], "notes_on_the_results": {"notes": ["Relaxed EuS: space group Fm-3m, 2 atoms in the primitive cell, 24.78 Å³ per atom, 6.17 g/cm³", "Neighbours: Eu has 6 S at 2.92 Å [EuS₆ octahedron]. S has 6 Eu at 2.92 Å.", "Formation energy: −2.348 eV per atom, from bcc Eu (space group Im-3m, antiferromagnetic in optB88-vdW) and orthorhombic S₈ (space group Fddd).", "Magnetism: ferromagnetic, with a net moment of 6.96 μB per formula unit (μ₀M = 1.636 T). The pairs that S bridges at over 140° are Eu–S–Eu at 5.83 Å (180°). The moments within atomic spheres, whose radii are about 0.4 of each atom's shortest bond and so grow with it, are Eu 6.71, S −0.05 μB.", "This is the lowest state found from five collinear starts. On the structure relaxed from parallel spins, rougher runs with fewer k-points give the states these energies in meV per Eu, by the share of Eu–Eu pairs that are opposed: parallel, 0; 1/4 at 4.12 Å and half at 5.83 Å, +11.0; 2/3 at 4.12 Å and none at 5.83 Å, +22; half at 4.12 Å and all at 5.83 Å, +29. With each relaxed and with the full k-points, the best other state of short period lies 22 meV per Eu higher. An order that turns over less often, as with two layers up and two down, or unevenly, as with one spin in four, lies closer to parallel spins, at +11.7 meV per Eu with the full k-points, but isn't counted as the best other state. The list leaves out further states, from +30 up.", "Band gap (optB88-vdW): none, as the valence and conduction bands overlap, by at least 0.42 eV. The density of states at the Fermi level, averaged over about 0.1 eV, is 0.55 per eV per atom. Its spin polarisation is 80%, in favour of the majority spin. But optB88-vdW puts europium's filled 4f states too high, which often closes a gap, and makes what is said of the two spins unreliable. The electrons here nearly fill whole bands, so the real crystal may well be a semiconductor."], "on_the_method": {"caveats": ["The density of states at the Fermi level, averaged over about 0.1 eV, is 0.55 per eV per atom. Its spin polarisation is 80%, in favour of the majority spin. But optB88-vdW puts europium's filled 4f states too high, which often closes a gap, and makes what is said of the two spins unreliable."]}}, "run_times": {"this_calculation": ["VASP, optB88-vdW single point, 8 runs (spin-polarised): from 19 s (2 atoms, 5×5×5 k-mesh, light settings) to 7.8 min (8 atoms, 1,024 k-points) on 16 vCPUs, summing to 17 min.", "The learned potential PET-OMat, finite-difference Hessian to precondition DFT's relaxation, 3 runs: from 7 s (2 atoms) to 9 s (4 atoms) on 4 vCPUs (AMD EPYC), summing to 23 s.", "VASP, optB88-vdW relaxation, 4 runs (spin-polarised): from 53 s (2 atoms, 1,024 k-points, 2 steps) to 7.0 min (4 atoms, 2,048 k-points, 3 steps) on 16 vCPUs, summing to 14 min.", "VASP, optB88-vdW single point with band energies (2 atoms, 16×16×16 k-mesh, bands at 96 k-points, spin-polarised): 83 s on 16 vCPUs (AMD EPYC).", "Together these used 8.6 vCPU-hours."]}}